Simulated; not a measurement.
{"formula": "AgCu2PS4", "space_group": "Pmn2_1", "property": "Bader charges", "method": {"name": "r²SCAN, with Bader's analysis of the density", "program": "our DFT code", "known_error": "In our tests on over 100 crystals, our DFT code's and VASP's mean charges of an element differed by 0.01 e in the median, and by about 0.3 e at most, in perchlorates, where our DFT code's match a calculation with all the electrons."}, "notes": ["A Bader charge is not an oxidation state: in a salt it's usually smaller, and in an alloy it also counts how the atoms share the space.", "Our own script averages the atoms' charges, and gives any maximum of the density on a bond between two like atoms of a non-metal or metalloid to those atoms.", "The remaining notes are on the crystal's structure and ground state.", "r²SCAN puts Cu's and Ag's filled d levels too high, so such a compound's gap is typically 0.6 to 1.1 eV too narrow, and can close."], "values": {"mean_charges_e": {"Ag": 0.46, "Cu": 0.56, "P": 1.31, "S": -0.72}, "mean_basin_volumes_Å3": {"Ag": 20.5, "Cu": 13.6, "P": 11.3, "S": 22.2}}, "structure": {"cell": {"a": 7.633, "b": 6.267, "c": 6.176}, "sites": [["Ag", "2a", 0, 0.1486, 0], ["Cu", "4b", 0.2486, 0.3187, 0.5009], ["P", "2a", 0, 0.8129, 0.5085], ["S", "2a", 0, 0.1343, 0.5937], ["S", "2a", 0, 0.779, 0.174], ["S", "4b", 0.2204, 0.6622, 0.6333]], "relaxed_in": "r²SCAN", "starting_structure": "a calculated one from the Materials Project"}, "ground_state": {"method": "r²SCAN", "program": "our DFT code", "energy_above_hull_meV_per_atom": 0, "magnetic_order": "none"}, "run_times": {"this_property": ["Our DFT code, r²SCAN single point with Bader charges (16 atoms, 150 k-points): 32 s on 4 vCPUs (AMD EPYC)."]}}